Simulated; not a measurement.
{"material": "amorphous Nb₀.₈Si₀.₂O₂.₀₆N₀.₂₃ on GaN", "family": "amorphous insulators on GaN and silicon carbide", "design": {"channel": "GaN", "host": "Nb", "guest": "Si", "share": 0.2, "nitrogen": 0.1}, "what": "one cell of amorphous Nb₀.₈Si₀.₂O₂.₀₆N₀.₂₃", "formula": "Nb25N7O64Si6", "method": "Quenched from the melt with the learned potential PET-MAD, which also gave the vibrations, and relaxed with its cell in r²SCAN (our DFT code). The gap with vibrations is from one snapshot, so its difference from the gap at rest is noisy. A gap is at Γ. It passes over one filled level for every 20 anions, and up to as many empty ones that are spread over fewer than ten atoms. The optical permittivity is from r²SCAN in VASP.", "check_against_measurements": {"summary": "Barriers for holes were compared with 18 photoemission values from three groups, mostly of simple oxides on GaN. A change of insulator within one group's values was 0.63 eV off, against 1.03 eV for predicting no change, but among the metal oxides alone it was hardly better than predicting no change. Barriers for electrons failed the same check (1.6 eV off, no better than no change), and oxynitrides, the interface's own dipole and the other properties are unchecked.", "properties": {"barrier for holes": {"bar": "missed, with an error in a change of 0.63 eV, where 0.5 was allowed and predicting no change gives 1.03", "least_change_taken_as_resolved": "0.65 eV"}}, "failed": {"barrier for electrons": "an error in a change of 1.63 eV, against a bar of 0.50 and 1.60 for predicting no change"}}, "known_limit": "Against 12 measured cases on GaN and SiC, ten of this method's conduction edges were within about 0.8 eV, as often high as low. MgO's was about 3 eV too low, and that of an oxide of Al and Ti 1.5 eV too high. So a change in the barrier for electrons between insulators was no better than predicting none.", "caveats": ["By our own rule, a cell is partly crystallised if its cations' strongest Bragg peak is over half a perfect crystal's. Glassy ones have 0.15 to 0.4 of it, and some lie between.", "The hybrid's gaps of these glasses can miss those of real films by about 2 eV either way. Silica's is 9.9 eV against a measured 8.9 (Afanas'ev and Stesmans, 2000), and MgO's barriers on GaN are 2.3 eV for holes and 0.1 for electrons, against a measured 1.2 and 2.8 (Supardan and colleagues, 2019)."], "quench_ps": 14.1, "partly_crystallised": false, "gap_ev": {"r2scan": 3.224, "hse06": 4.129, "dielectric_dependent_pbe0": 5.047, "dielectric_dependent_pbe0_with_vibrations": 4.872}, "cations": {"Nb": {"anions_around": 5.12, "median_bond_angstrom": 1.944}, "Si": {"anions_around": 4.0, "median_bond_angstrom": 1.642}}, "largest_force_left_ev_angstrom": 0.045, "structure_from_learned_potential": {"lattice_angstrom": [[12.074, 0.0, 0.0], [0.0, 12.074, 0.0], [0.0, 0.0, 12.074]], "sites_fractional": [["O", 0.9919, 0.1166, 0.3761], ["O", 0.8688, 0.8022, 0.9899], ["O", 0.3515, 0.8185, 0.2719], ["O", 0.4226, 0.4423, 0.6588], ["Nb", 0.4139, 0.1657, 0.4412], ["Si", 0.5951, 0.6481, 0.3939], ["N", 0.9544, 0.6414, 0.4145], ["Nb", 0.2658, 0.43, 0.611], ["O", 0.5468, 0.7454, 0.4709], ["O", 0.6583, 0.0918, 0.1555], ["Nb", 0.1943, 0.768, 0.2443], ["O", 0.7265, 0.6474, 0.8124], ["O", 0.4234, 0.2056, 0.11], ["O", 0.5076, 0.0829, 0.3563], ["O", 0.3633, 0.4503, 0.1542], ["Nb", 0.0482, 0.4979, 0.1596], ["Nb", 0.5955, 0.0074, 0.7596], ["Nb", 0.3652, 0.1804, 0.7019], ["N", 0.3439, 0.2589, 0.3375], ["Nb", 0.7034, 0.8448, 0.9955], ["O", 0.6572, 0.4442, 0.6341], ["O", 0.3378, 0.5673, 0.9002], ["O", 0.7851, 0.9091, 0.1387], ["Nb", 0.7135, 0.5082, 0.7869], ["O", 0.5652, 0.3406, 0.2586], ["O", 0.7205, 0.3777, 0.4026], ["O", 0.7266, 0.6352, 0.4169], ["O", 0.7791, 0.3168, 0.1368], ["N", 0.5081, 0.0541, 0.9056], ["N", 0.0142, 0.784, 0.6313], ["O", 0.9783, 0.3894, 0.8808], ["N", 0.3503, 0.8509, 0.5452], ["O", 0.2263, 0.4629, 0.4686], ["Nb", 0.2838, 0.9311, 0.6899], ["N", 0.1609, 0.8361, 0.3911], ["O", 0.468, 0.625, 0.0797], ["O", 0.2723, 0.5784, 0.6831], ["O", 0.6465, 0.5105, 0.1427], ["O", 0.6616, 0.7073, 0.0564], ["N", 0.5325, 0.1618, 0.7285], ["Si", 0.2509, 0.9185, 0.4617], ["Nb", 0.3203, 0.5749, 0.0553], ["Nb", 0.9921, 0.4179, 0.732], ["Nb", 0.6053, 0.4021, 0.4997], ["O", 0.4202, 0.0043, 0.1465], ["O", 0.9796, 0.3809, 0.0967], ["O", 0.8542, 0.4822, 0.7118], ["Si", 0.7046, 0.9826, 0.2226], ["O", 0.5221, 0.2715, 0.4989], ["Nb", 0.4242, 0.5603, 0.764], ["Si", 0.5097, 0.1972, 0.8662], ["O", 0.1524, 0.6297, 0.278], ["O", 0.2141, 0.8084, 0.7533], ["O", 0.1379, 0.6494, 0.5253], ["O", 0.7919, 0.1638, 0.523], ["O", 0.7372, 0.0786, 0.7512], ["O", 0.5723, 0.6714, 0.2644], ["O", 0.5395, 0.5296, 0.4319], ["Nb", 0.7138, 0.4046, 0.2364], ["Nb", 0.8643, 0.3315, 0.9862], ["O", 0.9373, 0.2674, 0.6978], ["O", 0.3914, 0.0779, 0.5811], ["O", 0.5932, 0.9293, 0.0486], ["Nb", 0.0715, 0.5202, 0.4399], ["O", 0.2604, 0.7079, 0.0989], ["O", 0.3111, 0.2728, 0.5875], ["O", 0.0571, 0.4389, 0.3049], ["O", 0.3895, 0.2572, 0.8442], ["Nb", 0.9207, 0.7766, 0.1307], ["O", 0.8296, 0.7276, 0.2493], ["O", 0.1544, 0.3835, 0.7047], ["O", 0.6697, 0.8932, 0.8519], ["O", 0.1742, 0.5007, 0.075], ["O", 0.6014, 0.9281, 0.6189], ["O", 0.2672, 0.0719, 0.7625], ["O", 0.5976, 0.908, 0.2681], ["Si", 0.8369, 0.6275, 0.3403], ["O", 0.483, 0.6886, 0.6984], ["O", 0.3185, 0.007, 0.3835], ["Nb", 0.1255, 0.6869, 0.6822], ["O", 0.4355, 0.9089, 0.7381], ["Nb", 0.4177, 0.3169, 0.214], ["O", 0.7746, 0.0265, 0.3259], ["O", 0.8329, 0.5113, 0.2698], ["O", 0.0623, 0.8311, 0.1699], ["O", 0.0089, 0.4436, 0.5482], ["O", 0.7565, 0.421, 0.9127], ["Nb", 0.8856, 0.0474, 0.4372], ["Nb", 0.491, 0.8154, 0.6023], ["Si", 0.5867, 0.6302, 0.1371], ["Nb", 0.8503, 0.1442, 0.6611], ["O", 0.0522, 0.5777, 0.7555], ["Nb", 0.4441, 0.9452, 0.2791], ["O", 0.9362, 0.0362, 0.605], ["O", 0.5826, 0.2371, 0.9711], ["O", 0.9726, 0.6298, 0.1103], ["O", 0.1861, 0.9737, 0.5675], ["O", 0.8622, 0.1967, 0.9415], ["Nb", 0.5353, 0.0956, 0.0557], ["O", 0.9232, 0.8895, 0.4297], ["Nb", 0.0207, 0.7797, 0.4773], ["O", 0.5505, 0.5026, 0.8268]]}, "structure_after_r2scan": {"lattice_angstrom": [[12.187, -0.34, 0.054], [-0.34, 12.219, 0.189], [0.054, 0.189, 12.076]], "sites_fractional": [["O", 0.0095, 0.1192, 0.3704], ["O", 0.8709, 0.8093, 0.9883], ["O", 0.3567, 0.8221, 0.2666], ["O", 0.4108, 0.4435, 0.6675], ["Nb", 0.4194, 0.1532, 0.4321], ["Si", 0.5944, 0.6507, 0.3945], ["N", 0.9524, 0.6433, 0.4198], ["Nb", 0.2534, 0.4272, 0.6206], ["O", 0.5528, 0.7458, 0.4713], ["O", 0.6747, 0.0955, 0.1551], ["Nb", 0.1975, 0.7682, 0.2383], ["O", 0.7261, 0.645, 0.7909], ["O", 0.452, 0.2102, 0.1104], ["O", 0.5207, 0.0846, 0.3517], ["O", 0.3481, 0.4336, 0.1463], ["Nb", 0.0336, 0.5063, 0.1649], ["Nb", 0.5941, 0.0054, 0.7557], ["Nb", 0.3648, 0.1751, 0.7019], ["N", 0.345, 0.242, 0.3322], ["Nb", 0.7087, 0.8533, 0.9954], ["O", 0.6419, 0.4405, 0.6366], ["O", 0.3306, 0.561, 0.9057], ["O", 0.7936, 0.9147, 0.1341], ["Nb", 0.7032, 0.5062, 0.7833], ["O", 0.5529, 0.3623, 0.2706], ["O", 0.7121, 0.3853, 0.4094], ["O", 0.7246, 0.6375, 0.4128], ["O", 0.76, 0.3241, 0.1484], ["N", 0.519, 0.0527, 0.9074], ["N", 0.0212, 0.7776, 0.6319], ["O", 0.959, 0.3849, 0.8838], ["N", 0.3607, 0.8496, 0.5411], ["O", 0.213, 0.4609, 0.4779], ["Nb", 0.2923, 0.9256, 0.6858], ["N", 0.1708, 0.8298, 0.3862], ["O", 0.4653, 0.614, 0.086], ["O", 0.2647, 0.5735, 0.6867], ["O", 0.6501, 0.5231, 0.1475], ["O", 0.6543, 0.7175, 0.0561], ["N", 0.5362, 0.1544, 0.7226], ["Si", 0.2617, 0.9086, 0.4579], ["Nb", 0.3159, 0.5669, 0.0602], ["Nb", 0.9786, 0.4165, 0.7358], ["Nb", 0.5933, 0.4041, 0.5008], ["O", 0.4354, 0.009, 0.1449], ["O", 0.9568, 0.397, 0.099], ["O", 0.8415, 0.4707, 0.7129], ["Si", 0.7171, 0.9844, 0.2186], ["O", 0.5075, 0.2726, 0.5022], ["Nb", 0.4175, 0.5584, 0.7685], ["Si", 0.5202, 0.1904, 0.8585], ["O", 0.1419, 0.6333, 0.2785], ["O", 0.2212, 0.8008, 0.7499], ["O", 0.1395, 0.65, 0.5251], ["O", 0.807, 0.1587, 0.5075], ["O", 0.7384, 0.0765, 0.7394], ["O", 0.5693, 0.6751, 0.2653], ["O", 0.5339, 0.5332, 0.4368], ["Nb", 0.7077, 0.4166, 0.2441], ["Nb", 0.8417, 0.3364, 0.9938], ["O", 0.9324, 0.2648, 0.6964], ["O", 0.3873, 0.0789, 0.5796], ["O", 0.6067, 0.9377, 0.0499], ["Nb", 0.0654, 0.5226, 0.4433], ["O", 0.268, 0.7003, 0.1046], ["O", 0.2954, 0.2728, 0.6101], ["O", 0.0415, 0.4439, 0.3109], ["O", 0.4009, 0.2449, 0.8407], ["Nb", 0.9268, 0.7834, 0.1269], ["O", 0.8381, 0.7362, 0.251], ["O", 0.1385, 0.3826, 0.7121], ["O", 0.6705, 0.8957, 0.8512], ["O", 0.1619, 0.505, 0.0858], ["O", 0.606, 0.9277, 0.6145], ["O", 0.2711, 0.0582, 0.7625], ["O", 0.6067, 0.9108, 0.268], ["Si", 0.8384, 0.6341, 0.3421], ["O", 0.4783, 0.6887, 0.6998], ["O", 0.3307, 0.0019, 0.3802], ["Nb", 0.1261, 0.6815, 0.6824], ["O", 0.4412, 0.9059, 0.7359], ["Nb", 0.4183, 0.3131, 0.2099], ["O", 0.792, 0.0206, 0.3207], ["O", 0.8335, 0.5207, 0.2718], ["O", 0.0725, 0.834, 0.1639], ["O", 0.9967, 0.4464, 0.5522], ["O", 0.7454, 0.4296, 0.917], ["Nb", 0.9023, 0.0448, 0.4314], ["Nb", 0.4972, 0.8132, 0.5994], ["Si", 0.5836, 0.634, 0.1395], ["Nb", 0.8547, 0.1398, 0.6492], ["O", 0.0451, 0.5726, 0.7575], ["Nb", 0.456, 0.945, 0.2765], ["O", 0.9433, 0.0365, 0.6002], ["O", 0.5972, 0.2384, 0.956], ["O", 0.9691, 0.6392, 0.1101], ["O", 0.1945, 0.9566, 0.5625], ["O", 0.8355, 0.2012, 0.9602], ["Nb", 0.5544, 0.0992, 0.0532], ["O", 0.942, 0.8908, 0.428], ["Nb", 0.028, 0.7784, 0.4773], ["O", 0.5421, 0.5076, 0.8302]]}, "run_times": ["r²SCAN and HSE06 on the channel's crystal in our DFT code (4 atoms): 11 s on 16 vCPUs (Intel Xeon).", "melt, quench and vibrations of the glass with PET-MAD, 6 runs (102 atoms): 1,861 to 2,656 s each on 4 vCPUs (AMD EPYC).", "r²SCAN relaxation of the glass in our DFT code, 5 runs (102 atoms): 194 to 635 s each on 16 vCPUs (AMD EPYC).", "levels of the glass in our DFT code, once with HSE06 and twice with dielectric-dependent PBE0, 5 runs (102 atoms): 323 to 523 s each on 16 vCPUs (AMD EPYC).", "r²SCAN relaxation of the glass in our DFT code, with no result: 286 s on 16 vCPUs (AMD EPYC).", "melt and quench of the insulator on the channel with PET-MAD, 10 runs (288 atoms): 863 to 3,225 s each on 16 vCPUs (AMD EPYC, Intel Xeon).", "r²SCAN relaxation of the stack in our DFT code, 10 runs (378 atoms): 411 to 920 s each on 16 vCPUs (AMD EPYC, Intel Xeon)."]}